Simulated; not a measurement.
{"formula": "CuSbTe", "space_group": "P2_13", "property": "band gap", "method": {"name": "HSE06, without phonons or spin–orbit coupling", "program": "dft", "known_error": "In our tests HSE06 closed several narrow gaps, of up to 0.3 eV, and an optical one of 0.75 eV. A zero can also be false where the real crystal has a lower symmetry."}, "notes": ["The calculation keeps the crystal's symmetry, so it could miss a gap that needs orbitals or charges to order, or atoms to pair."], "caution": "The crystal's structure or ground state is in some doubt; see the notes after the results.", "structure": {"cell": {"a": 6.55}, "sites": [["Cu", "4a", 0.002, 0.002, 0.002], ["Sb", "4a", 0.6279, 0.6279, 0.6279], ["Te", "4a", 0.3751, 0.3751, 0.3751]], "relaxed_in": "r²SCAN", "starting_structure": "a calculated one from the Alexandria database"}, "values": {"band_gap_eV": 0.0, "band_gap_with_spin_orbit_eV": null}, "ground_state": {"method": "r²SCAN", "program": "dft", "energy_above_hull_meV_per_atom": 110, "band_gap_eV": 0.0, "band_gap_with_spin_orbit_eV": 0.0, "magnetic_order": "none"}, "notes_on_the_results": {"notes": ["HSE06 with spin–orbit coupling wasn't run, since so plain a metal would have no gap with it either.", "The remaining notes are on the crystal's structure and ground state.", "The crystal lies 110 meV per atom above another structure of this formula, one built by analogy with a form of CuAsTe, in space group Pnma."]}, "run_times": {"this_property": ["HSE06 single point with band energies (12 atoms, 54 k-points, bands at 7 k-points): 38 s on 16 vCPUs (AMD EPYC).", "HSE06 single point (12 atoms, 54 k-points): 39 s on 16 vCPUs (Intel Xeon).", "Together these used 21 vCPU-minutes."]}}